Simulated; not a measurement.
{"formula": "CsCuPaSe3", "space_group": "Cmcm", "property": "orbital make-up of the electronic states", "method": {"name": "r²SCAN+rVV10, with Löwdin's projections of the states", "program": "our DFT code", "known_error": "In our tests on 61 crystals, our DFT code and VASP agreed within 0.05 eV on a centre and 1 point on a share nine times in ten, but another choice of orbitals often changes a share by 10 to 60% of itself, and typically moves a centre by 0.1 eV, or by 0.3 for an early metal's d and 0.7 for a metal's p."}, "notes": ["Our DFT code projects the states on free atoms' orbitals, made orthogonal by Löwdin's method, and our own script averages over energy, so counts and shares are approximate.", "A shell's centre is the mean energy of the middle 80% of its filled states, over all its element's atoms, and its marks are the means around their 10% and 90% points. Its count includes its share of the bonds, so a formally empty shell has one too.", "Energies are from the valence-band top, and states are counted down to −12 eV, or −17 for Cs 5p, Pa 6d and Se 4p. A shell may have gaps between its marks, so its centre is a mean and needn't be a level. Weight in a distant band can pull a mark far out, and the centre too.", "In reality the 5f states of Pa are much changed by spin–orbit coupling and by correlation, which are left out, so their figures are only a rough guide.", "The shares of the highest filled and the lowest empty state are means over any states that are degenerate with them. Those within 0.3 eV can differ, since a flatter band nearby can outweigh that state.", "The rest of the states lies in shells that aren't named, such as most elements' outer s, or in no orbital, as between the atoms. Most metals' empty p shells aren't projected on, so their neighbours' counts and shares take in part of that weight.", "The empty d shell of Cs isn't projected on, so the other atoms' shares take in part of that weight.", "The d shell of Pa is wide enough to take in part of the neighbours' states, so its weight in the filled states can be too high.", "These states are calculated without spin–orbit coupling, which would split Cs 5p and Se 4p.", "The remaining notes are on the crystal's structure and ground state.", "Few compounds of Pa have been made, so a missing competing phase is likelier than usual.", "A partly filled 5f shell has several states in r²SCAN, and a calculation can end in one that is up to 0.1 eV per atom above the lowest, with another gap and another ranking of the magnetic orders.", "r²SCAN puts the filled 5f levels of protactinium too high and the empty ones too low, so the real gap may be much wider than r²SCAN's.", "With spin–orbit coupling a gap in r²SCAN+rVV10 is usually too narrow, so it needn't be nearer the real one than the gap without.", "r²SCAN+rVV10 can choose the wrong magnetic order, or give one to a crystal that really has none."], "caution": "The crystal's structure or ground state is in some doubt; see the notes after the results.", "structure": {"cell": {"a": 4.165, "b": 15.676, "c": 10.797}, "sites": [["Cs", "4c", 0, 0.2584, 0.25], ["Cu", "4c", 0, 0.534, 0.25], ["Pa", "4a", 0, 0, 0], ["Se", "4c", 0, 0.9439, 0.25], ["Se", "8f", 0, 0.3808, 0.5608]], "relaxed_in": "r²SCAN+rVV10", "starting_structure": "a calculated one from the Open Quantum Materials Database"}, "values": {"filled_shells": {"Cs 5p": {"electrons_per_atom": 6.0, "centre_eV": -9.38, "lower_mark_eV": -9.7, "upper_mark_eV": -9.1}, "Cu 3d": {"electrons_per_atom": 9.7, "centre_eV": -2.74, "lower_mark_eV": -4.1, "upper_mark_eV": -1.6}, "Pa 6d": {"electrons_per_atom": 2.5, "centre_eV": null, "lower_mark_eV": null, "upper_mark_eV": -2.2}, "Pa 5f": {"electrons_per_atom": 1.9, "centre_eV": -1.02, "lower_mark_eV": -3.5, "upper_mark_eV": 0.0}, "Se 4p": {"electrons_per_atom": 4.6, "centre_eV": -3.48, "lower_mark_eV": -5.0, "upper_mark_eV": -1.8}}, "shares_within_0.3_eV_of_the_valence_band_top_percent": {"Pa 5f": 97, "Cu 3d": 1, "Se 4p": 1}, "shares_within_0.3_eV_of_the_conduction_band_bottom_percent": {"Pa 5f": 75, "Pa 6d": 12, "Se 4p": 5, "Cu 3d": 1, "the rest": 7}, "shares_of_the_highest_filled_state_percent": {"Pa 5f": 97, "Cu 3d": 2, "Se 4p": 1}, "shares_of_the_lowest_empty_state_percent": {"Pa 5f": 74, "Pa 6d": 17, "Se 4p": 4, "Cu 3d": 1, "the rest": 5}}, "ground_state": {"method": "r²SCAN+rVV10", "program": "our DFT code", "energy_above_hull_meV_per_atom": 0, "magnetic_order": "antiferromagnetic"}, "notes_on_the_results": {"notes": ["Part of Pa 6d lies far down, among the s bands, which pull its lower mark down to −13.6 eV, and can pull its centre too, which comes out at −5.04 eV, so neither is given as a value.", "The highest energy at which Cs 5p holds most of the states is −9.08 eV, and the next band begins 3.00 eV above that.", "The remaining notes are on the crystal's structure and ground state.", "The ground state's moments on protactinium are the spins alone, without the orbital moments that spin–orbit coupling brings. The real moments on protactinium, and their order, may be quite different, or they may vanish.", "The ground state's band edges weren't searched for again with spin–orbit coupling, so its gap with that may be too wide."]}, "run_times": {"this_property": ["Our DFT code, r²SCAN+rVV10 single point with density of states (24 atoms, 48 k-points, 294-point k-mesh for the density of states, spin-polarised): 11 min on 16 vCPUs (Intel Xeon)."]}}